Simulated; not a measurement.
{"formula": "Fe3O4", "space_group": "Fd-3m", "property": "the optical frequencies, with the atoms that move in each", "method": {"name": "lattice dynamics at Γ, starting from the crystal as relaxed in AM05", "program": "VASP 6.6.1", "run_in": "AM05", "as_run": ["VASP calculated the vibrations at Γ from displacements in AM05, for the relaxed crystal, in its magnetic order."], "in_general": "The harmonic frequencies at the zone centre of the primitive cell are calculated in the ground state's own method and magnetic order, for a metal or an insulator. They leave out the longitudinal shift, anharmonicity and the rest of the zone, so they can't show that a crystal is stable. Against 15 or more crystals' measurements, r²SCAN's and HSE06's highest frequency was typically 2 or 3% off, more if soft. Our DFT code gives the force constants, or VASP the forces on displaced atoms, from which our own scripts take them. The scripts impose the crystal's symmetry and the acoustic sum rule, and find the modes.", "caveats": ["The ground state's runs didn't search the filling of the open d or f shell, so a state of lower energy, perhaps with a gap, may have been missed."]}, "notes": ["VASP calculated the vibrations at Γ from displacements in AM05, for the relaxed crystal, in its magnetic order."], "structure": {"origin_choice": 2, "cell": {"a": 8.266}, "sites": [["Fe", "8a", 0.125, 0.125, 0.125], ["Fe", "16d", 0.5, 0.5, 0.5], ["O", "32e", 0.2544, 0.2544, 0.2544]], "relaxed_in": "AM05", "starting_structure": "a measured one from the Crystallography Open Database"}, "values": {"lowest_optical_vibration_at_Γ_in_cm⁻¹": 142, "highest_vibration_at_Γ_without_the_longitudinal_shift_in_cm⁻¹": 616}, "notes_on_the_results": {"notes": ["Optical vibrations at Γ in cm⁻¹, each with the element that has the largest share of its kinetic energy: 142 (×3, 91% Fe), 160 (×3, 87% Fe), 177 (×2, 99% Fe), 201 (×3, 79% Fe), 275 (×3, 100% O), 278 (×2, 100% O), 283 (96% Fe), 325 (×3, 73% O), 330 (×3, 100% Fe), 354 (×3, 91% O), 406 (×3, 92% O), 426 (×2, 99% O), 550 (×3, 87% O), 563 (×3, 86% O), 605 (100% O), 616 (96% O).", "Each element's frequency in cm⁻¹, if one of its atoms moved in every primitive cell, all in step, with the other atoms held, as a root mean square over sites and directions: Fe 248 and O 416. The root mean square of all the frequencies at Γ, with the three acoustic ones as zero, is 354 cm⁻¹."]}, "run_times": {"this_calculation": ["VASP, AM05 forces in one displaced cell for Γ phonons, 4 runs (14 atoms, 9×9×9 k-mesh, spin-polarised): 9.3 to 34 min each on 16 vCPUs, summing to 90 min."]}}